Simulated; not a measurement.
{"formula": "Ba3Sb2Se7", "space_group": "C2/c", "property": "refractive index and optical absorption", "method": {"name": "r²SCAN+rVV10 by independent particles, moved to HSE06's gap, without excitons, local fields, phonons or spin–orbit coupling", "program": "dft", "known_error": "In our tests on 54 crystals with direct gaps over 1.2 eV, it missed the refractive index measured below the gap by 3% on average, while Abbe numbers were about a quarter too high, and absorption near the edge was often only half the measured."}, "notes": ["Local fields, which are strong in a molecule or a molecular ion, would lower the index most along its bonds, and can halve the birefringence. If p, d or f levels of Sb form a band edge, spin–orbit coupling mixes them, which can brighten a weak or forbidden transition, though not one that parity forbids.", "The onsets share the error of HSE06's gap. In our tests on 150 semiconductors to which it gave 1 to 4 eV, HSE06 missed the measured gap by 0.3 eV on average, and was up to about 1 eV too narrow in ionic ones.", "Coordinates of k are in the reciprocal axes of the conventional cell.", "The remaining notes are on the crystal's structure and ground state.", "The gap in r²SCAN+rVV10 is typically 20 to 30% too narrow, by our tests."], "caution": "Some of these results are doubtful; see the notes after them.", "structure": {"cell": {"a": 18.955, "b": 12.715, "c": 13.597, "beta": 109.9}, "sites": [["Ba", "8f", 0.099, 0.0055, 0.1721], ["Ba", "8f", 0.1038, 0.4969, 0.174], ["Ba", "8f", 0.1323, 0.2523, 0.4442], ["Sb", "8f", 0.0848, 0.2723, 0.9037], ["Sb", "8f", 0.2341, 0.0281, 0.9916], ["Se", "8f", 0.051, 0.253, 0.1823], ["Se", "8f", 0.0547, 0.2501, 0.632], ["Se", "8f", 0.0812, 0.4801, 0.9109], ["Se", "8f", 0.0852, 0.012, 0.9137], ["Se", "8f", 0.15, 0.2511, 0.1123], ["Se", "8f", 0.2466, 0.1045, 0.6389], ["Se", "8f", 0.2491, 0.1064, 0.3593]], "relaxed_in": "r²SCAN+rVV10", "starting_structure": "a calculated one from the Materials Project"}, "values": {"refractive_index_at_long_wavelengths": 2.6, "electronic_permittivity": 6.76, "refractive_index_at_589_nm": 3.21, "refractive_index_at_589_nm_by_polarisation": {"along b": 3.03, "at 36° from a": 3.06, "at 16° from c": 3.52}, "birefringence_at_long_wavelengths": 0.116, "birefringence_at_589_nm": 0.485, "abbe_number": null, "onset_of_direct_absorption_at_1_per_μm_eV": 2.05, "onset_above_band_gap_eV": 0.07, "onset_of_direct_absorption_at_10_per_μm_eV": 2.18, "direct_absorption_at_589_nm_per_μm": 3.2, "efficiency_of_an_ideal_solar_cell_0.5_μm_thick_by_direct_absorption_percent": 21.0}, "ground_state": {"method": "r²SCAN+rVV10", "program": "dft", "energy_above_hull_meV_per_atom": 0, "magnetic_order": "none"}, "notes_on_the_results": {"notes": ["Every transition is moved up by 0.53 eV, which makes the least direct gap 2.01 eV, as in HSE06. The band gap in HSE06 is 1.98 eV, and without phonons nothing is absorbed between the two.", "The transition across r²SCAN+rVV10's least direct gap, at a point near k = (0.24, 0, −0.37), is weak: its Kane energy 2|p|²/m is 0.14 eV, as a mean over polarisations. That is summed over the 2 transitions within about 0.03 eV of the lowest. The first transition at that point whose mean Kane energy is 1 eV or more lies 1.59 eV higher.", "The polarisations' onsets lie close together: their spread, from where one reaches 1 per μm to where all do, is 0.06 eV.", "Up to 9 eV, the mean ε₂, smoothed by 0.1 eV, has peaks of 2.7 at 2.3 eV, 10 at 4.6 eV and 8.2 at 6.1 eV.", "Light of 589 nm lies above the direct gap, so the index there is the real part of a complex one, which we haven't tested and which can change fast with the wavelength. The mean index doesn't rise from 656 nm to 486, where it is 2.90 and 2.80, so it has no Abbe number.", "Sunlight (AM1.5G) offers 15.1 mA/cm² above the band gap of 1.98 eV, of which a film 500 nm thick on a mirror, with no reflection at its front, absorbs 13.6. With only the radiative loss of a perfect absorber with that gap, a film's efficiency would be 21.0%.", "Spin–orbit coupling, which is left out, narrows the least direct gap by 0.06 eV, and may move the onsets by as much."]}, "run_times": {"this_property": ["HSE06 single point with band energies (48 atoms, 4 k-points, bands at 3 k-points): 51 s on 32 vCPUs (AMD EPYC).", "r²SCAN+rVV10 single point with independent-particle optics (48 atoms, 16 k-points, 669 bands, k·p interpolation between the k-points): 3.3 min on 16 vCPUs (AMD EPYC).", "r²SCAN+rVV10 single point with independent-particle optics (48 atoms, 16 k-points, 1 k-point for the optics, 137 empty bands): 2.2 min on 16 vCPUs (AMD EPYC).", "Together these used 1.9 vCPU-hours."]}}